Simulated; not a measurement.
{"formula": "Co3NiGa4", "space_group": "P4/mmm", "property": "magnetic ordering temperature, exchange couplings and magnons", "method": {"name": "r²SCAN linear response, with a classical Monte Carlo", "program": "The DFT code and UppASD 6.0.2"}, "notes": ["The spins are turned slightly, with all the electrons free to relax, and the energy is mapped on E = −Σ J e·e over pairs of unit vectors, so a positive J favours parallel spins.", "The model leaves out anisotropy, which can hold a collinear order against a small gain.", "The Curie–Weiss temperature is much rougher than an ordering temperature, and can have the wrong sign where couplings compete.", "A coupling's neighbours are the number of such pairs that an atom of its first site has, on average.", "An element's sites are numbered as they come in the structure.", "The remaining notes are on the crystal's structure and ground state.", "r²SCAN puts the magnetic metals Cr, Fe and Co too low in energy beside many of their compounds, so one that has been made can seem unstable, most of all where that element is among its competing phases.", "r²SCAN can give a metal moments that are too large, or that the real one lacks, and can choose the wrong order."], "caution": "Some of these results are doubtful; see the notes after them.", "structure": {"cell": {"a": 2.868, "c": 11.445}, "sites": [["Co", "1a", 0, 0, 0], ["Co", "2g", 0, 0, 0.2513], ["Ni", "1b", 0, 0, 0.5], ["Ga", "2h", 0.5, 0.5, 0.1245], ["Ga", "2h", 0.5, 0.5, 0.3735]], "relaxed_in": "r²SCAN", "starting_structure": "a calculated one from the Alexandria database"}, "values": {"neel_temperature_K": null, "mean_field_temperature_K": null, "curie_weiss_temperature_K": 26, "model_keeps_the_order": false, "magnon_bandwidth_meV": null, "mean_spins_with_what_they_induce_μB": {"Co1": 0.65, "Co2": 0.8}, "chief_couplings": [{"pair": "Co1–Co1", "distance_Å": 2.87, "neighbours": 2, "spins": "opposed", "J_meV": 13.1}, {"pair": "Co1–Co1", "distance_Å": 2.87, "neighbours": 2, "spins": "parallel", "J_meV": 2.0}, {"pair": "Co1–Co1", "distance_Å": 4.06, "neighbours": 4, "spins": "opposed", "J_meV": -8.5}, {"pair": "Co2–Co2", "distance_Å": 2.87, "neighbours": 2, "spins": "opposed", "J_meV": 21.9}, {"pair": "Co2–Co2", "distance_Å": 2.87, "neighbours": 2, "spins": "parallel", "J_meV": -2.5}, {"pair": "Co2–Co2", "distance_Å": 4.06, "neighbours": 4, "spins": "opposed", "J_meV": -11.6}, {"pair": "Co2–Co2", "distance_Å": 5.69, "neighbours": 1, "spins": "parallel", "J_meV": 17.6}, {"pair": "Co2–Co2", "distance_Å": 5.74, "neighbours": 2, "spins": "parallel", "J_meV": 8.9}, {"pair": "Co2–Co2", "distance_Å": 5.74, "neighbours": 2, "spins": "parallel", "J_meV": 4.4}, {"pair": "Co2–Co2", "distance_Å": 5.75, "neighbours": 1, "spins": "parallel", "J_meV": 8.2}, {"pair": "Co1–Co2", "distance_Å": 2.88, "neighbours": 2, "spins": "parallel", "J_meV": 5.3}, {"pair": "Co1–Co2", "distance_Å": 4.06, "neighbours": 8, "spins": "half opposed", "J_meV": -8.6}]}, "ground_state": {"method": "r²SCAN", "program": "dft", "energy_above_hull_meV_per_atom": 19, "magnetic_order": "antiferromagnetic"}, "notes_on_the_results": {"notes": ["In this calculation it is a metal.", "All of one atom's couplings add up to: Co1 +51.5, Co2 +52.7 meV. In such a sum each counts as positive where it favours this order. The model fades them out between 12 and 24 Å, and each sum is of the faded ones, though the chief couplings are given whole. Couplings that aren't listed change these sums markedly. Pairs that the crystal's symmetry relates have different couplings in this order, which no Heisenberg model on a rigid lattice would give. One cause may be that the order strains the cell, so that the pairs' lengths differ from those listed by up to 0.10 Å. The couplings are therefore averaged, and then add up to: Co1 +70.8, Co2 +98.4 meV. In the model, parallel spins lie 44 meV per spin above this order, with the structure held.", "In the model this order is stable against every small turn, so no spiral, canting or other order lies lower. That is for the averaged couplings. With those that were calculated, a small turn lowers this order's energy markedly, so a canted state or another order may lie lower.", "In a classical Monte Carlo (UppASD) it orders at 233 K, against 361 K in mean field. Moments this small change their size as they turn, which the model leaves out, so the temperatures may be wrong by a factor of two or more. Couplings that oppose this order cancel 46% of those that favour it. The Monte Carlo's figure is sensitive to errors in that share.", "Magnons, by UppASD's linear spin-wave theory without anisotropy: their band is 390 meV wide, and long waves travel at 67 km/s in the fastest direction. The long waves' speed in the slowest direction couldn't be settled. But the long waves depend too much on distant couplings for that to be given as a value. The higher magnons would be broadened by the electrons' spin flips. The model holds these small moments at a fixed size, so its magnons may be far off.", "Since the couplings that were calculated leave this order far from stable, neither its ordering temperatures nor its magnons count as values.", "The response is on a k-mesh of 576 points, with a smearing of 0.1 eV.", "A metal's distant couplings converge slowly. In our test on 142 metals of up to 16 atoms, by the force theorem, a k-mesh 1.5 times as fine, with the couplings faded out by 36 Å, changed the mean-field temperature by a median 1%. It changed those stiffnesses and magnon speeds that we would give as values by a median 3%, and one in ten by over 14%, and it reversed the order's stability against small turns in 9 of the metals.", "The remaining notes are on the crystal's structure and ground state.", "In its magnetic order, a distortion strains the crystal by up to 1.8%, which is averaged out in the structure that is given."]}, "run_times": {"this_property": ["r²SCAN single point (16 atoms, 80 k-points, spin-polarised, light settings): 14 s on 4 vCPUs (AMD EPYC).", "r²SCAN single point with exchange couplings (16 atoms, 576 k-points, spin-polarised): 31 min on 16 vCPUs (Intel Xeon).", "UppASD, classical Heisenberg Monte Carlo temperature scan with the model's ground state and spin waves (6 spins and 5,524 couplings per cell, supercells of some thousands of spins): 7.0 min on 4 vCPUs (AMD EPYC).", "Together these used 8.9 vCPU-hours."]}}